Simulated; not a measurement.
{"formula": "Sr2GdSbO6", "space_group": "P2_1/c", "property": "magnetic ordering temperature, exchange couplings and magnons", "method": {"name": "r²SCAN fit to collinear orders' energies, with a classical Monte Carlo", "program": "The DFT code and UppASD 6.0.2", "known_error": "Our tests had too few crystals with such spins to give its error."}, "notes": ["These values belong to the calculated collinear order, which may well not be the real one, and another order would have others.", "The couplings are from the energies of collinear orders, with the relaxed crystal held. 17 runs were made, in cells of up to 40 atoms. The k-meshes have 16 to 36 points.", "The model leaves out anisotropy, which can hold a collinear order against a small gain.", "The Curie–Weiss temperature is much rougher than an ordering temperature, and can have the wrong sign where couplings compete.", "A coupling's neighbours are the number of such pairs that an atom of its first site has, on average.", "With the same couplings, quantum spins S would have mean-field and Curie–Weiss temperatures (S + 1)/S times as large as these classical ones.", "The model leaves out the spins' dipolar energy, which matters where they order at a few kelvin.", "The values leave out spin–orbit coupling.", "The remaining notes are on the crystal's structure and ground state.", "The gap in r²SCAN is typically 20 to 30% too narrow, by our tests.", "r²SCAN can choose the wrong magnetic order, or give one to a crystal that really has none."], "caution": "Some of these results are doubtful; see the notes after them.", "structure": {"cell": {"a": 5.841, "b": 5.915, "c": 10.124, "beta": 124.95}, "sites": [["Sr", "4e", 0.2594, 0.0367, 0.7504], ["Gd", "2a", 0, 0, 0], ["Sb", "2d", 0.5, 0, 0.5], ["O", "4e", 0.1863, 0.0241, 0.2674], ["O", "4e", 0.27, 0.6962, 0.0414], ["O", "4e", 0.3525, 0.2275, 0.0449]], "relaxed_in": "r²SCAN", "starting_structure": "a calculated one from the Open Quantum Materials Database"}, "values": {"neel_temperature_K": null, "mean_field_temperature_K": null, "curie_weiss_temperature_K": -0.79, "model_keeps_the_order": false, "magnon_bandwidth_meV": null, "mean_spins_with_what_they_induce_μB": {"Gd": 7.0}, "chief_couplings": [{"pair": "Gd–Gd", "distance_Å": 5.84, "neighbours": 2, "spins": "parallel", "J_meV": -0.01}, {"pair": "Gd–Gd", "distance_Å": 5.86, "neighbours": 4, "spins": "opposed", "J_meV": -0.02}, {"pair": "Gd–Gd", "distance_Å": 5.88, "neighbours": 4, "spins": "opposed", "J_meV": -0.01}, {"pair": "Gd–Gd", "distance_Å": 5.91, "neighbours": 2, "spins": "parallel", "J_meV": -0.03}, {"pair": "Gd–Gd", "distance_Å": 8.3, "neighbours": 2, "spins": "parallel", "J_meV": 0.0}, {"pair": "Gd–Gd", "distance_Å": 8.31, "neighbours": 2, "spins": "parallel", "J_meV": 0.0}]}, "ground_state": {"method": "r²SCAN", "program": "dft", "energy_above_hull_meV_per_atom": 0, "magnetic_order": "antiferromagnetic", "kind_of_order_is_decided_in_this_method": false}, "notes_on_the_results": {"notes": ["They are fitted to E = −Σ J e·e over pairs of unit vectors, so a positive J favours parallel spins. There are 6 couplings, out to 8.3 Å, which take in those of longer bonds. The fit misses the energies by 0.00 meV per spin, where those energies span 0.14 meV per spin.", "All of one atom's couplings add up to: Gd +0.04 meV. In such a sum each counts as positive where it favours this order. In the model, parallel spins lie 0.12 meV per spin above this order, with the structure held.", "Cooled in UppASD, the model ends in a spiral or canted state, 0.02 meV per spin below this order. That gain is 43.7% of the cooled state's energy. In that state the Gd–Gd pairs at 5.86 Å that are opposed in this order have a mean cosine of −0.50, and the Gd–Gd pairs at 5.91 Å that are parallel in this order have a mean cosine of −0.50.", "In a classical Monte Carlo (UppASD) the cooled state orders at 0.12 K, against 0.31 K in mean field. Since that state isn't the collinear order that was calculated, neither of its temperatures is given as a value.", "The remaining notes are on the crystal's structure and ground state.", "Learned potentials relaxed some other structures of this formula and put them higher, and DFT didn't calculate them, so one may still be lower.", "The magnetic order is undecided, since the lowest states are too close to rank with confidence.", "The gap depends on the order: in r²SCAN and on the same k-points, another state, with a net moment of 7.0 μB per formula unit, has a gap that is 0.17 eV narrower."]}, "run_times": {"this_property": ["r²SCAN single point, 16 runs (spin-polarised): from 11 s (20 atoms, 36 k-points) to 24 s (40 atoms, 18 k-points) on 16 vCPUs (AMD EPYC), summing to 4.3 min.", "r²SCAN single point (20 atoms, 36 k-points, spin-polarised): 29 s on 4 vCPUs (AMD EPYC).", "UppASD, classical Heisenberg Monte Carlo temperature scan with the model's ground state (2 spins and 16 couplings per cell, supercells of some thousands of spins): 27 s on 16 vCPUs (AMD EPYC).", "Together these used 78 vCPU-minutes."]}}